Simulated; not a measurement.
{"formula": "CuFeAlS4", "space_group": "P4_122", "property": "orbital make-up of the electronic states", "method": {"name": "r²SCAN, with Löwdin's projections of the states", "program": "our DFT code", "known_error": "In our tests on 61 crystals, our DFT code and VASP agreed within 0.05 eV on a centre and 1 point on a share nine times in ten, but another choice of orbitals often changes a share by 10 to 60% of itself, and typically moves a centre by 0.1 eV, or by 0.3 for an early metal's d and 0.7 for a metal's p."}, "notes": ["Our DFT code projects the states on free atoms' orbitals, made orthogonal by Löwdin's method, and our own script averages over energy, so counts and shares are approximate.", "A shell's centre is the mean energy of the middle 80% of its filled states, over all its element's atoms, and its marks are the means around their 10% and 90% points. Its count includes its share of the bonds, so a formally empty shell has one too.", "Energies are from the Fermi level, and states are counted down to −12 eV, or −17 for Al 3p and S 3p. A shell may have gaps between its marks, so its centre is a mean and needn't be a level. Weight in a distant band can pull a mark far out, and the centre too.", "Densities of states are of both spins, and are converged to about 5%, except beside narrow peaks and in dips. Those at the Fermi level are averaged over about 0.1 eV, so beside a steep edge they take in its tail.", "The rest of the states lies in shells that aren't named, such as most elements' outer s, or in no orbital, as between the atoms. Most metals' empty p shells aren't projected on, so their neighbours' counts and shares take in part of that weight.", "The remaining notes are on the crystal's structure and ground state.", "r²SCAN can give a metal moments that are too large, or that the real one lacks, and can choose the wrong order."], "caution": "The crystal's structure or ground state is in some doubt; see the notes after the results.", "structure": {"cell": {"a": 6.914, "c": 9.712}, "sites": [["Cu", "4c", 0.2462, 0.2462, 0.375], ["Fe", "4a", 0, 0.247, 0], ["Al", "4b", 0.5, 0.2496, 0], ["S", "8d", 0.015, 0.2431, 0.7614], ["S", "8d", 0.2431, 0.4804, 0.9968]], "relaxed_in": "r²SCAN", "starting_structure": "a calculated one from the Open Quantum Materials Database"}, "values": {"filled_shells": {"Cu 3d": {"electrons_per_atom": 9.6, "centre_eV": -2.4, "lower_mark_eV": -4.2, "upper_mark_eV": -1.0}, "Fe 3d": {"electrons_per_atom": 6.4, "centre_eV": -3.27, "lower_mark_eV": -5.3, "upper_mark_eV": -0.9}, "Al 3p": {"electrons_per_atom": 1.7, "centre_eV": null, "lower_mark_eV": null, "upper_mark_eV": -2.4}, "S 3p": {"electrons_per_atom": 4.7, "centre_eV": -3.82, "lower_mark_eV": -6.3, "upper_mark_eV": -1.2}}, "states_at_the_fermi_level_per_eV_per_atom": 0.086, "mean_states_per_eV_per_atom_in_ranges_from_the_fermi_level": {"−1.5 to 0 eV": 0.57, "−0.3 to 0 eV": 0.14, "0 to 0.3 eV": 0.41, "0 to 1.5 eV": 0.43}, "shares_at_the_fermi_level_percent": {"Fe 3d": 55, "S 3p": 31, "Cu 3d": 8, "Al 3p": 1, "the rest": 6}, "states_at_the_fermi_level_per_eV_per_atom_of_its_element": {"Cu 3d": 0.047, "Fe 3d": 0.33, "Al 3p": 0.005, "S 3p": 0.046}}, "ground_state": {"method": "r²SCAN", "program": "our DFT code", "energy_above_hull_meV_per_atom": 59, "magnetic_order": "antiferromagnetic"}, "notes_on_the_results": {"notes": ["Part of Al 3p lies far down, among the s bands, which pull its lower mark down to −14.2 eV, and can pull its centre too, which comes out at −8.23 eV, so neither is given as a value.", "Within 1.5 eV of the Fermi level the density of states, per eV and atom and averaged over about 0.1 eV, is highest (0.88) at the lower end of that range. Within 1.5 eV of the Fermi level it is lowest (0.068) at −0.05 eV.", "The remaining notes are on the crystal's structure and ground state.", "In its magnetic order, a distortion strains the crystal by up to 0.4% and shifts atoms by up to 0.02 Å, which is averaged out in the structure that is given.", "The ground state's bands, in r²SCAN, touch or overlap only slightly, and that functional can close a real gap."]}, "run_times": {"this_property": ["Our DFT code, r²SCAN single point with density of states (28 atoms, 100 k-points, 700-point k-mesh for the density of states, spin-polarised): 8.5 min on 16 vCPUs (AMD EPYC)."]}}